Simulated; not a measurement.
{"formula": "Th2Re2Si2C", "space_group": "C2/m", "property": "Seebeck coefficient against doping and temperature", "of": {"carriers": "electrons"}, "method": {"name": "Boltzmann equation at a constant relaxation time, on r²SCAN's bands with spin–orbit coupling", "program": "The DFT code and BoltzTraP2 26.3.1", "known_error": "In our tests on six undoped semimetals at 300 K, it had the wrong sign in four, and missed the measured coefficients by 9 to 177 μV/K. In later tests with the DFT code on ScAs and WSi₂, whose bands overlap by over 1 eV, it had the right signs, and missed their small coefficients by up to 7 μV/K. Our only test on a doped crystal whose bands overlap by over 0.1 eV in r²SCAN was Cu₃SbSe₄, which is really a semiconductor, and there it missed measured coefficients by up to 340 μV/K."}, "notes": ["BoltzTraP2 interpolated the bands from 619 k-points that symmetry leaves distinct, and misses further points near the edges by about 1 meV.", "Each mass is that of one parabolic band with as many electrons and the same conductivity or Seebeck coefficient. Those are of the electrons alone, and count the undoped crystal's own among them.", "The values without an axis are for grains of all orientations side by side. In so low a symmetry the axes are the conductivity's principal ones, which are found anew at each doping and temperature.", "While one sign of carrier conducts, the coefficient depends on how the relaxation time changes with energy, and not on its length. The second set of values has scattering in proportion to the density of states, which in doped crystals missed measurements by more, nearly always falling short, and sometimes had the wrong sign. Among undoped semimetals it had the measured sign in CoSi, NbP, NbAs, TaAs and ScAs, but on r²SCAN's bands not in Fe₂VAl.", "Doping only moves the Fermi level in the static crystal's bands, which is crude at 10²¹ per cm³. Phonon drag and polarons are left out, and whether the crystal can be so doped or so heated isn't calculated."], "caution": "Some of these results are doubtful; see the notes after them.", "structure": {"cell": {"a": 11.156, "b": 4.236, "c": 7.018, "beta": 128.49}, "sites": [["Th", "4i", 0.4381, 0, 0.1736], ["Re", "4i", 0.2065, 0, 0.3075], ["Si", "4i", 0.1608, 0, 0.6076], ["C", "2a", 0, 0, 0]], "relaxed_in": "r²SCAN", "starting_structure": "a calculated one from the Open Quantum Materials Database"}, "values": {"net_doping_per_cm3": [1e+18, 1e+19, 1e+20, 1e+21], "seebeck_coefficient_microvolt_per_K": {"300 K": [-9, -9, -12, -24], "600 K": [-9, -9, -12, -32], "900 K": [-7, -7, -10, -31]}, "seebeck_coefficient_with_scattering_by_density_of_states_microvolt_per_K": {"300 K": [16, 16, 18, -1], "600 K": [13, 13, 12, 1], "900 K": [10, 10, 9, 3]}, "seebeck_coefficient_by_axis_microvolt_per_K": {"best conducting": {"300 K": [-15, -15, -18, -30], "600 K": [-17, -18, -21, -43], "900 K": [-20, -20, -23, -45]}, "second": {"300 K": [-25, -25, -28, -37], "600 K": [-42, -42, -44, -51], "900 K": [-48, -48, -49, -53]}, "third": {"300 K": [18, 18, 17, 11], "600 K": [42, 42, 41, 25], "900 K": [62, 61, 60, 38]}}, "conductivity_over_relaxation_time_1e18_per_ohm_m_s": {"300 K": [46, 46, 47, 56], "600 K": [52, 52, 52, 58], "900 K": [59, 59, 59, 63]}, "conductivity_over_relaxation_time_by_axis_1e18_per_ohm_m_s": {"best conducting": {"300 K": [66, 66, 67, 86], "600 K": [75, 75, 76, 88], "900 K": [84, 84, 84, 94]}, "second": {"300 K": [37, 37, 38, 51], "600 K": [42, 42, 43, 53], "900 K": [48, 48, 49, 57]}, "third": {"300 K": [36, 36, 35, 32], "600 K": [40, 39, 39, 34], "900 K": [45, 45, 44, 39]}}, "undoped_seebeck_coefficient_microvolt_per_K": {"300 K": -9, "600 K": -9, "900 K": -7}, "undoped_seebeck_coefficient_with_scattering_by_density_of_states_microvolt_per_K": {"300 K": 16, "600 K": 13, "900 K": 10}, "undoped_seebeck_coefficient_by_axis_microvolt_per_K": {"best conducting": {"300 K": -15, "600 K": -17, "900 K": -20}, "second": {"300 K": -25, "600 K": -42, "900 K": -48}, "third": {"300 K": 18, "600 K": 42, "900 K": 62}}, "undoped_conductivity_over_relaxation_time_1e18_per_ohm_m_s": {"300 K": 46, "600 K": 52, "900 K": 59}, "undoped_conductivity_over_relaxation_time_by_axis_1e18_per_ohm_m_s": {"best conducting": {"300 K": 66, "600 K": 75, "900 K": 84}, "second": {"300 K": 37, "600 K": 42, "900 K": 48}, "third": {"300 K": 36, "600 K": 40, "900 K": 45}}, "undoped_carriers_of_each_sign_per_cm3": {"300 K": 5e+20, "600 K": 6.7e+20, "900 K": 9e+20}, "fermi_level_above_the_conduction_band_bottom_eV": {"300 K": [0.16, 0.16, 0.16, 0.23], "600 K": [0.15, 0.15, 0.16, 0.22], "900 K": [0.14, 0.14, 0.15, 0.21]}, "conductivity_mass_in_electron_masses": {"300 K": [0.66, 0.66, 0.68, 0.85], "600 K": [0.8, 0.8, 0.81, 0.93], "900 K": [0.94, 0.94, 0.95, 1.0]}, "seebeck_mass_in_electron_masses": {"300 K": [1.7, 1.7, 1.8, 2.1], "600 K": [1.8, 1.9, 1.9, 2.0], "900 K": [1.9, 1.9, 1.9, 2.0]}, "highest_power_factor_over_relaxation_time_1e10_W_per_m_K2_s": {"300 K": 3.3, "600 K": 6.1, "900 K": 5.9}, "doping_at_that_power_factor_per_cm3": {"300 K": 1e+21, "600 K": 1e+21, "900 K": 1e+21}, "seebeck_coefficient_at_that_power_factor_microvolt_per_K": {"300 K": -24, "600 K": -32, "900 K": -31}, "overlap_of_these_bands_eV": 0.37}, "ground_state": {"method": "r²SCAN", "program": "dft", "energy_above_hull_meV_per_atom": 0, "magnetic_order": "none"}, "notes_on_the_results": {"notes": ["The undoped crystal's own electrons and holes change the coefficient by 10 μV/K or more up to 10²¹ per cm³ at 300 K, up to 10²¹ at 600 K and up to 10²¹ at 900 K, and the second set's often at heavier doping and lower temperature too. Those values hang on the overlap, and on giving electrons and holes the same relaxation time. r²SCAN can close a real gap. HSE06 gives these bands no gap.", "The bands have an overlap of 0.37 eV, against an overlap of 0.42 eV without spin–orbit coupling. A narrow gap or an overlap can change much with the method, and these results with it. r²SCAN puts empty f bands too low and filled ones too high, so these results would be unreliable if the narrow f bands of Th lay near a band edge, which this calculation doesn't tell.", "Within 0.3 eV of their bottom, the conduction bands have minima at the zone-boundary point k = (0.5, 0.5, 0) (2 valleys) and at a point near k = (0.24, 0, −0.21) (2 valleys, 0.16 eV higher). Here k is in the reciprocal axes of the conventional cell. Valleys with a barrier of under 15 meV between them count as one.", "If the real crystal has a gap, even HSE06 may leave it too narrow or closed, since the structure was relaxed without one, which can move the bonds that set it.", "The undoped values hang on the overlap, and the coefficient above all on the assumption that electrons and holes have the same relaxation time. At 300, 600 and 900 K the two sets disagree even in its sign, so the bands alone don't settle it.", "The highest power factor is sought among the dopings of 10¹⁷ to 10²¹ per cm³ that give the coefficient the carriers' own sign, and leave the Fermi level within 0.5 eV of the overlap. At 300, 600 and 900 K it is still rising at one of those limits. At 300, 600 and 900 K its coefficient is under 100 μV/K in size, so the carriers' own conduction of heat would leave a poor thermoelectric."]}, "run_times": {"this_property": ["r²SCAN+SOC single point with band energies, 3 runs (7 atoms, 400 k-points): from 13 s (bands at 82 k-points) to 66 s (bands at 307 k-points) on 16 vCPUs, summing to 1.7 min.", "BoltzTraP2, band interpolation and Boltzmann transport (7 atoms, 8 bands, 619 irreducible k-points): 10 s on 4 vCPUs (AMD EPYC).", "BoltzTraP2, band interpolation and search for valleys (7 atoms, 8 bands, 619 irreducible k-points): 7 s on 4 vCPUs (AMD EPYC).", "Together these used 28 vCPU-minutes."]}}